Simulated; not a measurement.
{"formula": "Sc3Ga4", "space_group": "I4/mmm", "property": "relaxed structure and formation energy", "method": {"name": "r²SCAN", "program": "dft", "known_error": "On alloys and other crystals with few anions or none in our tests, it missed measured formation enthalpies by 0.05 eV per atom and volumes by 1.5% on average. Its competing phases and elements may have used any of our builds. Put on one zero, their energies agreed within 0.13 meV per atom in nine of ten, but about one magnetic run in fifty ended in another state."}, "notes": ["A learned potential took the relaxation's first steps, and DFT finished it. No distortion of lower symmetry was looked for, except any that an order of spins or orbitals brings, so the crystal may be unstable against one.", "The hull is built from a list of measured and predicted phases of these elements, in the same method. Most of those were relaxed by a learned potential and then loosely by DFT, which in a few left the potential's cell as it was.", "In our tests the cohesive energies of 22 transition metals missed by 0.4 eV per atom on average, and a compound carries its elements' errors in proportion.", "The states at the Fermi level are averaged over about 0.1 eV.", "A label such as Sc1 counts that element's sites, in the structure's order.", "The formation energy is relative to hcp Sc (ferromagnetic in r²SCAN, unlike the real metal; the moments lower that metal by about 40 meV per Sc atom) and α-Ga."], "values": {"formation_energy_eV_per_atom": -0.611, "energy_above_hull_meV_per_atom": 56, "cohesive_energy_eV_per_atom": 3.96, "band_gap_eV": 0.0, "states_at_fermi_level_per_eV_per_atom": 0.6, "unenhanced_sommerfeld_coefficient_mJ_per_K2_per_mol_of_atoms": 1.41, "density_g_per_cm3": 5.15, "volume_Å3_per_atom": 19.07, "magnetic_order": "none", "dimensions_of_bonding": 3, "is_polar": false, "nearest_neighbours_Å": {"Ga–Ga": 2.61, "Sc–Ga": 2.84}, "neighbours": {"Sc1": "12 Ga (4 at 2.85 and 8 at 3.55 Å) and 8 Sc at 3.65 Å", "Sc2": "8 Ga at 2.84 Å and 6 Sc (2 at 3.03 and 4 at 3.65 Å)", "Ga": "4 Ga (2 at 2.61 and 2 at 3.19 Å) and 7 Sc (4 at 2.84, 1 at 2.85 and 2 at 3.55 Å)"}, "lowest_mixture_of_other_formulas": [{"formula": "Sc3Ga5", "space_group": "Pnma", "share_of_atoms": 0.571, "formation_energy_eV_per_atom": -0.655, "structure_is_from": "the Materials Project"}, {"formula": "ScGa", "space_group": "Cmcm", "share_of_atoms": 0.429, "formation_energy_eV_per_atom": -0.683, "structure_is_from": "the Materials Project"}], "energy_above_that_mixture_meV_per_atom": 56}, "structure": {"cell": {"a": 6.638, "c": 6.059}, "sites": [["Sc", "2a", 0, 0, 0], ["Sc", "4d", 0, 0.5, 0.25], ["Ga", "8h", 0.3034, 0.3034, 0]], "relaxed_in": "r²SCAN", "before_relaxation": {"source": "a calculated one from the Alexandria database", "space_group": "I4/mmm", "cell": {"a": 6.688, "c": 6.069}, "sites": [["Sc", "2a", 0, 0, 0], ["Sc", "4d", 0, 0.5, 0.25], ["Ga", "8h", 0.3022, 0.3022, 0]]}}, "notes_on_the_results": {"notes": ["Another structure of this formula, one from Alexandria in space group Immm, lies 27 meV per atom below the crystal. That structure has a formation energy of −0.638 eV per atom and 18.7 Å³ per atom, and is listed with 7 atoms in its primitive cell. On its own mesh of k-points, that structure's gap is zero in r²SCAN.", "No lower state came from starting with parallel or opposed spins. The first, coarse run had moments, which died in the relaxation."]}, "run_times": {"relaxation_and_ground_state": ["The learned potential PET-MAD, first guess at the structure, which DFT may not use (7 atoms): 12 s on 4 vCPUs (AMD EPYC).", "r²SCAN single point, 9 runs: from 8 s (7 atoms, 256 k-points, spin-polarised, light settings) to 40 s (14 atoms, 128 k-points, spin-polarised, light settings) on 4 vCPUs (Intel Xeon), summing to 2.9 min.", "r²SCAN single point, 2 runs (14 atoms, 128 k-points, spin-polarised, light settings): 6 to 12 s each on 16 vCPUs.", "r²SCAN relaxation, 2 runs (7 atoms, 256 k-points, spin-polarised, 5 steps): 10 to 16 s each on 16 vCPUs (Intel Xeon).", "r²SCAN single point with band energies (7 atoms, 7×7×7 k-mesh, bands at 150 k-points): 14 s on 4 vCPUs (Intel Xeon).", "Together these used 25 vCPU-minutes."]}}